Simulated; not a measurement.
{"formula": "Co2N", "space_group": "Cmmm", "property": "electric field gradients and quadrupole couplings", "method": {"name": "r²SCAN", "program": "dft", "known_error": "In our tests on 74 crystals, none a known magnet or with a U, 83 quadrupole couplings lay typically 10% from the measured ones, but small ones can be far off, and in four salts with nearly degenerate d orbitals Fe's Mössbauer splittings were mostly 1.6 to 3 times too large."}, "notes": ["The gradients are for atoms at rest. Vzz is the tensor's principal value of largest size. A coupling is the size of eQVzz/h, for the isotope's tabulated quadrupole moment Q (Stone, IAEA, INDC(NDS)-0833, 2021). A site's number counts its element's sites in the structure's order.", "The gradients are those of the magnetic state, whose order, uneven filling of the orbitals or slight distortion can give a site a gradient or an asymmetry that the structure's symmetry forbids. Where it makes a site's atoms differ, the largest is given. An NQR line leaves out the hyperfine field of that order, which would split it.", "The remaining notes are on the crystal's structure and ground state.", "A real form can lie above another if it is made at high pressure or temperature. DFT can also misrank two forms, as r²SCAN puts rutile above anatase, and hcp Co above bcc.", "r²SCAN can give a metal moments that are too large, or that the real one lacks, and can choose the wrong order.", "r²SCAN puts the magnetic metals Cr, Fe and Co too low in energy beside many of their compounds, so this crystal's energy above the hull may be too high."], "caution": "Some of these results are doubtful; see the notes after them.", "values": {"sites": {"Co1": {"Vzz_1e21_V_per_m2": -5.08, "asymmetry": 0.49, "Vzz_axis": "along b", "isotope": "59Co", "quadrupole_coupling_size_MHz": 51.6, "highest_NQR_line_MHz": 10.8}, "Co2": {"Vzz_1e21_V_per_m2": 1.37, "asymmetry": 0.44, "Vzz_axis": "along a", "isotope": "59Co", "quadrupole_coupling_size_MHz": 13.9, "highest_NQR_line_MHz": 2.93}, "N1": {"Vzz_1e21_V_per_m2": 1.3, "asymmetry": 0.82, "isotope": "14N", "quadrupole_coupling_size_MHz": 0.642, "highest_NQR_line_MHz": 0.614}, "N2": {"Vzz_1e21_V_per_m2": 0.95, "asymmetry": 0.5, "isotope": "14N", "quadrupole_coupling_size_MHz": 0.469, "highest_NQR_line_MHz": 0.41}}}, "structure": {"cell": {"a": 6.13, "b": 6.546, "c": 2.795}, "sites": [["Co", "4g", 0.2942, 0, 0], ["Co", "4j", 0, 0.2135, 0.5], ["N", "2a", 0, 0, 0], ["N", "2c", 0.5, 0, 0.5]], "relaxed_in": "r²SCAN", "starting_structure": "a calculated one from the Open Quantum Materials Database"}, "ground_state": {"method": "r²SCAN", "program": "dft", "energy_above_hull_meV_per_atom": 204, "magnetic_order": "antiferromagnetic"}, "notes_on_the_results": {"notes": ["By Löwdin's projections, Co1's d orbitals hold 7.82 electrons, and dxy + dx²−y² − (dxz + dyz)/2 − dz² is −0.48, with z along the axis of Vzz; Co2's d orbitals hold 7.70 electrons, and dxy + dx²−y² − (dxz + dyz)/2 − dz² is −0.21, with z along the axis of Vzz. These counts move charge from anions to cations, so they compare only between sites with like neighbours, and to about 0.03 electron. A positive imbalance makes Vzz more positive, but uneven p orbitals, which aren't counted, often outweigh it.", "At N1 and N2, a coarser mesh of k-points may change the gradient by up to a quarter, or by 0.04 × 10²¹ V/m² where it is small.", "Where the asymmetry is near 1, Vzz's sign and axis say little.", "The remaining notes are on the crystal's structure and ground state.", "The crystal's relaxation began in space group P4_2/mnm with 6 atoms in the primitive cell, and didn't keep that symmetry.", "Another structure of this formula, a measured one (COD 1528414) in space group Pnnm, lies 7 meV per atom below the crystal."]}, "run_times": {"this_property": ["r²SCAN single point with electric field gradients, 2 runs (6 atoms, spin-polarised): 83 s (3,332 k-points) and 2.6 min (6,804 k-points) on 16 vCPUs (AMD EPYC).", "r²SCAN single point (6 atoms, 1,536 k-points, spin-polarised): 2.4 min on 4 vCPUs (AMD EPYC).", "Together these used 73 vCPU-minutes."]}}